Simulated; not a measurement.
{"formula": "Mo4(P4O13)(PO4)(P2O7)", "space_group": "P-1", "property": "band gap", "method": {"name": "HSE06, without phonons or spin–orbit coupling", "program": "dft", "known_error": "In our one test on a magnet of a 4d or 5d metal HSE06's gap was about 2 eV wider than the measured one, and in 44 magnetic insulators of 3d metals it missed by 0.7 eV on average."}, "notes": ["Whether the gap is direct is judged in the zone of the magnetic cell, which is twice as large as the crystal's primitive cell and folds its bands.", "An atomic sphere holds only a third to three quarters of a 4d or 5d ion's spin.", "The remaining notes are on the crystal's structure and ground state.", "The gap in r²SCAN+U may be too narrow, but a U on Mo or W can also open a gap in a crystal that is really a metal.", "r²SCAN+U can choose the wrong magnetic order, or give one to a crystal that really has none."], "caution": "Some of these results are doubtful; see the notes after them.", "structure": {"cell": {"a": 10.437, "b": 10.392, "c": 10.975, "alpha": 108.62, "beta": 111.97, "gamma": 104.6}, "sites": [["Mo", "2i", 0.0011, 0.1087, 0.2566], ["Mo", "2i", 0.0128, 0.6657, 0.8861], ["Mo", "2i", 0.4846, 0.8274, 0.4127], ["Mo", "2i", 0.498, 0.3857, 0.0756], ["P", "2i", 0.237, 0.1766, 0.1203], ["P", "2i", 0.2422, 0.9682, 0.2435], ["P", "2i", 0.2447, 0.5335, 0.046], ["P", "2i", 0.2494, 0.6088, 0.4815], ["P", "2i", 0.2721, 0.7756, 0.7664], ["P", "2i", 0.3044, 0.0554, 0.7411], ["P", "2i", 0.3102, 0.3805, 0.5669], ["O", "2i", 0.1127, 0.5018, 0.3356], ["O", "2i", 0.134, 0.2232, 0.1802], ["O", "2i", 0.1339, 0.9878, 0.6711], ["O", "2i", 0.1371, 1, 0.3004], ["O", "2i", 0.1315, 0.3989, 0.0335], ["O", "2i", 0.1448, 0.7772, 0.8016], ["O", "2i", 0.1414, 0.2872, 0.4714], ["O", "2i", 0.1473, 0.0625, 0.9615], ["O", "2i", 0.1676, 0.5729, 0.9249], ["O", "2i", 0.1709, 0.83, 0.1013], ["O", "2i", 0.1889, 0.6604, 0.5965], ["O", "2i", 0.3178, 0.1074, 0.2195], ["O", "2i", 0.3367, 0.6608, 0.2003], ["O", "2i", 0.3499, 0.5293, 0.5439], ["O", "2i", 0.3498, 0.7496, 0.4971], ["O", "2i", 0.3538, 0.4409, 0.7322], ["O", "2i", 0.3606, 0.9359, 0.7899], ["O", "2i", 0.358, 0.072, 0.6371], ["O", "2i", 0.3671, 0.3149, 0.1582], ["O", "2i", 0.3717, 0.4924, 0.008], ["O", "2i", 0.3824, 0.1994, 0.886], ["O", "2i", 0.3842, 0.7337, 0.8566], ["O", "2i", 0.3813, 0.9765, 0.3689], ["O", "2i", 0.4113, 0.3114, 0.5357]], "relaxed_in": "r²SCAN+U (U = 2.7 eV on Mo)", "starting_structure": "a calculated one from the Materials Project"}, "values": {"band_gap_eV": 1.19, "gap_type": "direct", "least_direct_gap_eV": 1.19, "sizes_of_the_largest_moments_within_atomic_spheres_μB": {"Mo": 1.68}}, "ground_state": {"method": "r²SCAN+U", "program": "dft", "energy_above_hull_meV_per_atom": 21, "band_gap_eV": 1.04, "magnetic_order": "antiferromagnetic"}, "notes_on_the_results": {"notes": ["HSE06 can hold up moments and open a false gap in a compound of a 4d or 5d metal that is really a metal, as many ruthenates and molybdates are.", "The remaining notes are on the crystal's structure and ground state.", "A U works against bonds between atoms of Mo or W, and favours moments in their place. In this crystal, atoms of Mo or W have moments, and their polyhedra share edges or faces. Not all such neighbours really bond. But if these do, their moments, their couplings and the gap may be false, and a form with shorter bonds may be more stable. An oxide may also seem much more stable than it is: of 36 with such moments, the U lowered the energy above the hull in 28, and by over 100 meV per atom in 11."]}, "run_times": {"this_property": ["HSE06 single point with band energies, 2 runs (140 atoms, 4 k-points, bands at 2 k-points, spin-polarised): 9.4 to 12 min each on 32 vCPUs (Intel Xeon).", "PBEsol+U single point, 2 runs (140 atoms, 4 k-points, spin-polarised): 43 s to 1.7 min each on 16 vCPUs.", "PBEsol+U search for the lowest filling of the orbitals (140 atoms, 4 k-points, spin-polarised, light settings): 7.4 min on 32 vCPUs (Intel Xeon).", "Together these used 16 vCPU-hours."]}}